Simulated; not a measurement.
{"formula": "KLaP2S6", "space_group": "P2_1/c", "property": "elastic stiffness", "method": {"name": "r²SCAN, from the stresses under strains of about 1% with the atoms relaxed, at 0 K", "program": "dft", "known_error": "In our tests of r²SCAN on semiconductors and insulators without moments, the bulk modulus was typically 6% from the measured one (167 crystals), and the shear modulus 4%, mostly too high (57)."}, "notes": ["The constants are the independent ones, in Voigt's notation, with x along a and y in the plane of a and b.", "The first three moduli are a polycrystal's, as Hill's means of Reuss's and Voigt's bounds, and they give the sound speeds and the Debye temperature. The hydrostatic bulk modulus is a single crystal's, in the limit of zero pressure. The minimum conductivity is Cahill's estimate of what vibrations alone would carry in the same solid fully disordered, at high temperature, and isn't the crystal's.", "An elastically stable crystal can still have unstable vibrations.", "The remaining notes are on the crystal's structure and ground state.", "The gap in r²SCAN is typically 20 to 30% too narrow, by our tests."], "values": {"bulk_modulus_GPa": 25.1, "shear_modulus_GPa": 12.9, "young_modulus_GPa": 33.1, "poisson_ratio": 0.28, "elastically_stable": true, "elastic_constants_GPa": {"C11": 33.2, "C12": 15.8, "C13": 12.8, "C22": 42.0, "C23": 24.0, "C33": 56.4, "C44": 20.8, "C55": 11.2, "C66": 11.2, "C15": -1.1, "C25": -3.9, "C35": -4.9, "C46": -5.7}, "density_g_per_cm3": 2.89, "hydrostatic_bulk_modulus_GPa": 23.8, "bulk_modulus_bounds_GPa": [23.8, 26.3], "shear_modulus_bounds_GPa": [11.9, 13.9], "universal_anisotropy_index": 0.93, "bulk_over_shear_modulus": 1.94, "young_moduli_along_x_y_z_GPa": [26.9, 27.9, 41.5], "linear_compressibilities_along_x_y_z_per_TPa": [21.5, 11.6, 8.76], "longitudinal_sound_speed_km_per_s": 3.82, "transverse_sound_speed_km_per_s": 2.11, "mean_sound_speed_km_per_s": 2.35, "debye_temperature_K": 240, "minimum_lattice_thermal_conductivity_W_per_m_K": 0.53}, "structure": {"cell": {"a": 12.103, "b": 7.608, "c": 11.451, "beta": 109.74}, "sites": [["K", "4e", 0.1293, 0.0949, 0.3736], ["La", "4e", 0.3505, 0.607, 0.5965], ["P", "4e", 0.2097, 0.6179, 0.2658], ["P", "4e", 0.3286, 0.1, 0.754], ["S", "4e", 0.1145, 0.5239, 0.3645], ["S", "4e", 0.1297, 0.7011, 0.0904], ["S", "4e", 0.2255, 0.2147, 0.1443], ["S", "4e", 0.323, 0.6932, 0.8604], ["S", "4e", 0.4099, 0.1833, 0.931], ["S", "4e", 0.4452, 0.5171, 0.1846]], "relaxed_in": "r²SCAN", "starting_structure": "a measured one from the Crystallography Open Database"}, "ground_state": {"method": "r²SCAN", "program": "dft", "energy_above_hull_meV_per_atom": 0, "magnetic_order": "none"}, "run_times": {"this_property": ["r²SCAN relaxation in a fixed cell for the elastic constants, 9 runs (40 atoms, 24 k-points): from 27 s (4 steps) to 53 s (6 steps) on 16 vCPUs, summing to 6.1 min."]}}